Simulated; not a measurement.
{"formula": "CaScMo2O8", "space_group": "I-4", "property": "infrared spectrum", "method": {"name": "r²SCAN+U (U = 2.7 eV on Mo), from the harmonic vibrations at Γ and the Born charges, with those charges from Berry phases, and with the electronic permittivity in HSE06", "program": "dft", "known_error": "In our tests of r²SCAN on 200 measured infrared and Raman lines of 41 crystals, half of the frequencies were within 1.6% and nine in ten within 7%, soft ones worst, but no intensity was compared with a measurement; none of those tests was on a magnet."}, "notes": ["In our tests HSE06's electronic permittivity was 5% below the measured one in MnO, and 7 to 25% below PBEsol+U's in four oxides.", "By symmetry, the optical modes are 6A, seen in Raman spectra alone; and 9B + 9E, seen in both Raman and infrared spectra.", "Only a few kinds of bond are examined in naming a mode's motion, so it may also stretch others.", "The magnetic order has less symmetry than the atoms, and the modes are averaged over its domains, so any splitting that it causes is left out.", "The lines are at their harmonic, transverse frequencies. Stability away from Γ wasn't calculated. Intensities are areas, averaged over directions and for a mole of the formula as it's written. A relative one has the largest as 100, and is null where symmetry forbids the line. Brackets give the direction of the field that is absorbed. Only the main shares of the kinetic energy are given.", "The remaining notes are on the crystal's structure and ground state.", "The gap in r²SCAN+U may be too narrow, but a U on Mo or W can also open a gap in a crystal that is really a metal.", "r²SCAN+U can choose the wrong magnetic order, or give one to a crystal that really has none.", "A U can give moments to a compound with one d electron that really has none, as it does the metal SrVO₃, and VO₂, whose ions really pair."], "caution": "Some of these results are doubtful; see the notes after them.", "values": {"infrared_active_lines": 18, "strongest_line_cm-1": 677, "its_intensity_km_per_mol": 3629, "total_intensity_km_per_mol": 12985, "highest_polar_longitudinal_frequency_cm-1": 887, "lines": [{"frequency_cm-1": 102, "symmetry": "B (∥ c)", "relative_intensity": 1, "raman_active": true, "kinetic_energy": "Mo 69%, O 22%", "motion": "shifts MoO₄ groups"}, {"frequency_cm-1": 114, "symmetry": "B (∥ c)", "relative_intensity": 0, "raman_active": true, "kinetic_energy": "Mo 38%, O 36%, Sc 17%"}, {"frequency_cm-1": 136, "symmetry": "E (⊥ c)", "relative_intensity": 19, "raman_active": true, "kinetic_energy": "O 78%, Mo 15%"}, {"frequency_cm-1": 155, "symmetry": "E (⊥ c)", "relative_intensity": 3, "raman_active": true, "kinetic_energy": "Mo 43%, O 28%, Sc 20%"}, {"frequency_cm-1": 215, "symmetry": "E (⊥ c)", "relative_intensity": 14, "raman_active": true, "kinetic_energy": "Sc 43%, O 25%, Mo 19%"}, {"frequency_cm-1": 217, "symmetry": "A", "relative_intensity": null, "raman_active": true, "kinetic_energy": "O 100%", "motion": "turns MoO₄ groups"}, {"frequency_cm-1": 229, "symmetry": "B (∥ c)", "relative_intensity": 11, "raman_active": true, "kinetic_energy": "Sc 59%, O 22%, Ca 17%", "motion": "stretches Sc–O"}, {"frequency_cm-1": 242, "symmetry": "B (∥ c)", "relative_intensity": 20, "raman_active": true, "kinetic_energy": "Ca 61%, O 35%"}, {"frequency_cm-1": 255, "symmetry": "E (⊥ c)", "relative_intensity": 21, "raman_active": true, "kinetic_energy": "Ca 52%, Mo 19%, Sc 15%"}, {"frequency_cm-1": 276, "symmetry": "A", "relative_intensity": null, "raman_active": true, "kinetic_energy": "O 100%", "motion": "turns MoO₄ groups"}, {"frequency_cm-1": 323, "symmetry": "B (∥ c)", "relative_intensity": 0, "raman_active": true, "kinetic_energy": "O 92%", "motion": "bends MoO₄ groups"}, {"frequency_cm-1": 327, "symmetry": "E (⊥ c)", "relative_intensity": 35, "raman_active": true, "kinetic_energy": "O 91%", "motion": "turns MoO₄ groups"}, {"frequency_cm-1": 340, "symmetry": "A", "relative_intensity": null, "raman_active": true, "kinetic_energy": "O 100%", "motion": "bends MoO₄ groups"}, {"frequency_cm-1": 352, "symmetry": "E (⊥ c)", "relative_intensity": 12, "raman_active": true, "kinetic_energy": "O 79%"}, {"frequency_cm-1": 413, "symmetry": "E (⊥ c)", "relative_intensity": 2, "raman_active": true, "kinetic_energy": "O 94%", "motion": "bends MoO₄ groups"}, {"frequency_cm-1": 425, "symmetry": "B (∥ c)", "relative_intensity": 6, "raman_active": true, "kinetic_energy": "O 96%", "motion": "bends MoO₄ groups"}, {"frequency_cm-1": 448, "symmetry": "B (∥ c)", "relative_intensity": 10, "raman_active": true, "kinetic_energy": "O 94%", "motion": "bends MoO₄ groups"}, {"frequency_cm-1": 494, "symmetry": "A", "relative_intensity": null, "raman_active": true, "kinetic_energy": "O 100%", "motion": "bends MoO₄ groups"}, {"frequency_cm-1": 629, "symmetry": "B (∥ c)", "relative_intensity": 38, "raman_active": true, "kinetic_energy": "O 91%", "motion": "stretches Mo–O antisymmetrically"}, {"frequency_cm-1": 677, "symmetry": "E (⊥ c)", "relative_intensity": 100, "raman_active": true, "kinetic_energy": "O 79%, Mo 20%", "motion": "stretches Mo–O antisymmetrically"}, {"frequency_cm-1": 780, "symmetry": "E (⊥ c)", "relative_intensity": 49, "raman_active": true, "kinetic_energy": "O 80%, Mo 19%", "motion": "stretches Mo–O antisymmetrically"}, {"frequency_cm-1": 789, "symmetry": "A", "relative_intensity": null, "raman_active": true, "kinetic_energy": "O 100%", "motion": "stretches Mo–O symmetrically"}, {"frequency_cm-1": 808, "symmetry": "B (∥ c)", "relative_intensity": 17, "raman_active": true, "kinetic_energy": "O 80%, Mo 19%", "motion": "stretches Mo–O antisymmetrically"}, {"frequency_cm-1": 876, "symmetry": "A", "relative_intensity": null, "raman_active": true, "kinetic_energy": "O 100%", "motion": "stretches Mo–O symmetrically"}]}, "structure": {"cell": {"a": 5.067, "c": 11.047}, "sites": [["Ca", "2a", 0, 0, 0], ["Sc", "2c", 0, 0.5, 0.25], ["Mo", "2b", 0, 0, 0.5], ["Mo", "2d", 0, 0.5, 0.75], ["O", "8g", 0.1648, 0.2445, 0.4123], ["O", "8g", 0.1895, 0.761, 0.8288]], "relaxed_in": "r²SCAN+U (U = 2.7 eV on Mo)", "starting_structure": "a calculated one from the Alexandria database"}, "ground_state": {"method": "r²SCAN+U", "program": "dft", "energy_above_hull_meV_per_atom": 64, "magnetic_order": "antiferromagnetic"}, "notes_on_the_results": {"notes": ["The Born charges, as means over directions and each element's atoms, are 2.77 for Ca, 4.63 for Sc, 5.24 for Mo and −2.23 for O. A line's dipole needn't follow from the mean Born charges, since their principal values run from −3.96 to −1.20 for O.", "The stiffness against its softest strain is too small, or too uncertain, to tell whether the structure is mechanically stable."]}, "run_times": {"this_property": ["r²SCAN+U finite-difference Γ-point phonons with their ground state (24 atoms, 64 k-points, spin-polarised): 44 min on 16 vCPUs (Intel Xeon).", "r²SCAN+U single point with Berry-phase polarisation, 73 runs (24 atoms, 90 k-points, spin-polarised): 24 to 84 s each on 16 vCPUs, summing to 62 min.", "HSE06 single point (24 atoms, 18 k-points, spin-polarised): 6.1 min on 16 vCPUs (Intel Xeon).", "HSE06 DFPT permittivity and Born charges with their ground state (24 atoms, 18 k-points, further k-points of its own for the field's response, spin-polarised): 10 min on 32 vCPUs (Intel Xeon).", "Together these used 35 vCPU-hours."]}}